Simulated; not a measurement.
{"formula": "LiLa4CuO8", "space_group": "Cmmm", "property": "Seebeck coefficient against doping and temperature", "of": {"carriers": "electrons"}, "method": {"name": "Boltzmann equation at a constant relaxation time, on r²SCAN's bands with spin–orbit coupling", "program": "The DFT code and BoltzTraP2 26.3.1", "known_error": "In our only tests with gaps over 1 eV in r²SCAN, on three oxides and TiCoSb, whose gaps reach 2.2 eV, it fell short of all 14 measured coefficients, typically by a third."}, "notes": ["BoltzTraP2 interpolated the bands from 164 k-points that symmetry leaves distinct, and misses further points near the edges by about 1 meV.", "Each mass is that of one parabolic band with as many electrons and the same conductivity or Seebeck coefficient. Those are of the electrons alone, and count the undoped crystal's own among them.", "While one sign of carrier conducts, the coefficient depends on how the relaxation time changes with energy, and not on its length. The second set of values has scattering in proportion to the density of states, which in doped crystals missed measurements by more, nearly always falling short, and sometimes had the wrong sign.", "The highest power factor is sought among the dopings of 10¹⁷ to 10²¹ per cm³ that give the coefficient the carriers' own sign, and leave the Fermi level within 0.5 eV of the gap.", "Doping only moves the Fermi level in the static crystal's bands, which is crude at 10²¹ per cm³. Phonon drag and polarons are left out, and whether the crystal can be so doped or so heated isn't calculated.", "The remaining notes are on the crystal's structure and ground state.", "In our tests on oxides and fluorides of Cu or Ag that is beyond divalent, the gap in r²SCAN was typically 45 to 65% narrower than HSE06's, which may itself be too wide."], "caution": "Some of these results are doubtful; see the notes after them.", "values": {"net_doping_per_cm3": [1e+18, 1e+19, 1e+20, 1e+21], "seebeck_coefficient_microvolt_per_K": {"300 K": [-671, -473, -275, -85], "600 K": [-729, -531, -332, -136], "900 K": [-419, -554, -364, -165]}, "seebeck_coefficient_with_scattering_by_density_of_states_microvolt_per_K": {"300 K": [-667, -469, -271, -82], "600 K": [-723, -524, -326, -127], "900 K": [-507, -549, -356, -157]}, "seebeck_coefficient_by_axis_microvolt_per_K": {"a": {"300 K": [-672, -473, -275, -86], "600 K": [-729, -531, -332, -135], "900 K": [-638, -559, -363, -164]}, "b": {"300 K": [-629, -430, -230, -17], "600 K": [-633, -462, -261, -43], "900 K": [799, 155, -270, -66]}, "c": {"300 K": [-672, -473, -275, -86], "600 K": [-730, -532, -334, -137], "900 K": [-675, -562, -365, -166]}}, "conductivity_over_relaxation_time_1e18_per_ohm_m_s": {"300 K": [0.0095, 0.095, 0.95, 9.4], "600 K": [0.0093, 0.093, 0.93, 9.1], "900 K": [0.016, 0.09, 0.89, 8.6]}, "conductivity_over_relaxation_time_by_axis_1e18_per_ohm_m_s": {"a": {"300 K": [0.013, 0.13, 1.3, 13], "600 K": [0.013, 0.13, 1.3, 13], "900 K": [0.019, 0.13, 1.3, 12]}, "b": {"300 K": [0.00034, 0.0034, 0.032, 0.18], "600 K": [0.00021, 0.0021, 0.02, 0.12], "900 K": [0.0078, 0.0025, 0.014, 0.089]}, "c": {"300 K": [0.015, 0.15, 1.5, 15], "600 K": [0.014, 0.14, 1.4, 14], "900 K": [0.021, 0.14, 1.4, 14]}}, "undoped_seebeck_coefficient_microvolt_per_K": {"600 K": 43, "900 K": -72}, "undoped_seebeck_coefficient_with_scattering_by_density_of_states_microvolt_per_K": {"600 K": -147, "900 K": -232}, "undoped_seebeck_coefficient_by_axis_microvolt_per_K": {"a": {"600 K": -660, "900 K": -513}, "b": {"600 K": 1097, "900 K": 774}, "c": {"600 K": -788, "900 K": -610}}, "undoped_conductivity_over_relaxation_time_1e18_per_ohm_m_s": {"600 K": 0.00023, "900 K": 0.013}, "undoped_conductivity_over_relaxation_time_by_axis_1e18_per_ohm_m_s": {"a": {"600 K": 0.0002, "900 K": 0.012}, "b": {"600 K": 0.00029, "900 K": 0.014}, "c": {"600 K": 0.0002, "900 K": 0.012}}, "undoped_carriers_of_each_sign_per_cm3": {"600 K": 1.2e+16, "900 K": 7.8e+17}, "fermi_level_above_the_conduction_band_bottom_eV": {"300 K": [-0.15, -0.09, -0.03, 0.08], "600 K": [-0.34, -0.22, -0.09, 0.06], "900 K": [-0.51, -0.36, -0.18, 0.04]}, "conductivity_mass_in_electron_masses": {"300 K": [3.0, 3.0, 3.0, 3.0], "600 K": [3.0, 3.0, 3.0, 3.1], "900 K": [3.2, 3.2, 3.2, 3.3]}, "seebeck_mass_in_electron_masses": {"300 K": [4.0, 4.0, 3.9, 3.0], "600 K": [3.1, 3.1, 3.1, 2.7], "900 K": [2.6, 2.6, 2.6, 2.3]}, "highest_power_factor_over_relaxation_time_1e10_W_per_m_K2_s": {"300 K": 9.3, "600 K": 18, "900 K": 24}, "doping_at_that_power_factor_per_cm3": {"300 K": 4e+20, "600 K": 7e+20, "900 K": 9e+20}, "seebeck_coefficient_at_that_power_factor_microvolt_per_K": {"300 K": -167, "600 K": -171, "900 K": -178}, "gap_of_these_bands_eV": 1.14}, "structure": {"cell": {"a": 5.267, "b": 13.195, "c": 5.259}, "sites": [["Li", "2a", 0, 0, 0], ["La", "4i", 0, 0.3609, 0], ["La", "4j", 0, 0.1377, 0.5], ["Cu", "2c", 0.5, 0, 0.5], ["O", "4i", 0, 0.1785, 0], ["O", "4j", 0, 0.3149, 0.5], ["O", "8o", 0.2578, 0, 0.2561]], "relaxed_in": "r²SCAN", "starting_structure": "a measured one from the Crystallography Open Database"}, "ground_state": {"method": "r²SCAN", "program": "dft", "energy_above_hull_meV_per_atom": 0, "magnetic_order": "none"}, "notes_on_the_results": {"notes": ["The undoped crystal's own electrons and holes change the coefficient by 10 μV/K or more up to 10¹⁸ per cm³ at 900 K, and the second set's often at heavier doping and lower temperature too. Those values hang on the gap, and on giving electrons and holes the same relaxation time. r²SCAN usually makes a gap too narrow. HSE06 gives these bands a gap of 2.64 eV.", "The bands have a gap of 1.14 eV, against a gap of 1.14 eV without spin–orbit coupling. r²SCAN puts empty f bands too low and filled ones too high, so these results would be unreliable if the narrow f bands of La lay near a band edge, which this calculation doesn't tell.", "Within 0.3 eV of their bottom, the conduction bands have minima at the zone-boundary point k = (0.5, 0.5, 0.5) (one valley). Here k is in the reciprocal axes of the conventional cell. Valleys with a barrier of under 15 meV between them count as one.", "The undoped values hang on the gap, and the coefficient above all on the assumption that electrons and holes have the same relaxation time. At 600 K the two sets disagree even in its sign, so the bands alone don't settle it. At 600 K they hold only for a perfect crystal, since a real one's defects can outnumber so few carriers. At 600 K the coefficient can be tens of μV/K off, since the sums count no state over 18 kT from the Fermi level. At 300 K the gap is too wide for the sums to give them.", "The values without an axis are for grains of all orientations side by side. It can conduct under 5% as well along b as it does at best, so the coefficient there is of little use, and a few carriers of the other sign can set it.", "The remaining notes are on the crystal's structure and ground state.", "Learned potentials relaxed some other structures of this formula and put them higher, and DFT didn't calculate them, so one may still be lower."]}, "run_times": {"this_property": ["r²SCAN+SOC single point with band energies, 2 runs (14 atoms, 75 k-points): 18 s (bands at 42 k-points) and 42 s (bands at 162 k-points) on 16 vCPUs (AMD EPYC).", "BoltzTraP2, band interpolation and Boltzmann transport (14 atoms, 11 bands, 164 irreducible k-points): 6 s on 4 vCPUs (Intel Xeon).", "BoltzTraP2, band interpolation and search for valleys (14 atoms, 11 bands, 164 irreducible k-points): 2 s on 4 vCPUs (Intel Xeon).", "Together these used 17 vCPU-minutes."]}}